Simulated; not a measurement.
{"formula": "MgZnSe2", "space_group": "P3m1", "property": "dielectric response", "method": {"name": "r²SCAN perturbation theory for the field, and r²SCAN+rVV10 finite displacements for the vibrations, at 0 K", "program": "dft", "known_error": "In our tests against measurements, in r²SCAN, electronic permittivities of main-group and closed-shell compounds were typically 4% too high (65 crystals), and static ones under 20 were 4% off (85, mostly measured at room temperature)."}, "notes": ["The indices and the reflectance, at normal incidence, hold well below the gap and above the vibrations, and the polarisability is by Clausius and Mossotti's relation. A single permittivity is a mean over directions, and the single index and the reflectance follow from the mean electronic permittivity. The principal indices are listed lowest first, and the birefringence is their spread.", "Tensors have x along a and y in the plane of a and b, and a Born tensor is that of the atom at its site's listed position, with a row for each direction of the field. An element's sites are numbered in the structure's order.", "The listed frequencies are harmonic, at Γ and transverse, with each degenerate set given once. Stability away from Γ wasn't calculated.", "The static permittivity is for a cell that keeps its shape, so it leaves out any part from a piezoelectric strain.", "The remaining notes are on the crystal's structure and ground state.", "The gap in r²SCAN+rVV10 is typically 20 to 30% too narrow, by our tests."], "caution": "The crystal's structure or ground state is in some doubt; see the notes after the results.", "structure": {"cell": {"a": 4.086, "c": 6.706}, "sites": [["Mg", "1a", 0, 0, 0], ["Zn", "1b", "1/3", "2/3", 0.4989], ["Se", "1a", 0, 0, 0.6157], ["Se", "1b", "1/3", "2/3", 0.1341]], "relaxed_in": "r²SCAN+rVV10", "starting_structure": "a calculated one from the Open Quantum Materials Database"}, "values": {"static_permittivity": 8.06, "electronic_permittivity": 5.24, "ionic_permittivity": 2.82, "refractive_index": 2.29, "principal_refractive_indices": [2.272, 2.297, 2.297], "birefringence": 0.025, "reflectance_below_the_gap": 0.154, "electronic_polarisability_Å3_per_formula_unit": 13.6, "static_permittivity_tensor": [[8.09, 0, 0], [0, 8.09, 0], [0, 0, 8.0]], "electronic_permittivity_tensor": [[5.28, 0, 0], [0, 5.28, 0], [0, 0, 5.16]], "born_charges_e": [{"site": "Mg", "mean": 1.91, "tensor": [[1.79, 0, 0], [0, 1.79, 0], [0, 0, 2.15]]}, {"site": "Zn", "mean": 2.05, "tensor": [[2.13, 0, 0], [0, 2.13, 0], [0, 0, 1.89]]}, {"site": "Se1", "mean": -2.06, "tensor": [[-2.16, 0, 0], [0, -2.16, 0], [0, 0, -1.87]]}, {"site": "Se2", "mean": -1.89, "tensor": [[-1.75, 0, 0], [0, -1.75, 0], [0, 0, -2.16]]}], "infrared_active_frequencies_cm-1": [54, 173, 186, 208, 294, 299], "permittivity_that_each_adds": [0.01, 0.09, 1.19, 0.41, 0.44, 0.67], "other_optical_frequencies_cm-1": [], "highest_polar_longitudinal_frequency_cm-1": 337}, "ground_state": {"method": "r²SCAN+rVV10", "program": "dft", "energy_above_hull_meV_per_atom": 33, "magnetic_order": "none"}, "notes_on_the_results": {"notes": ["Of the 2.82 that the ions add to the mean permittivity, 1.19 comes from the vibration at 186 cm⁻¹ (kinetic energy 52% Zn and 48% Se), 0.67 from that at 299 cm⁻¹ (76% Mg and 24% Se) and 0.44 from that at 294 cm⁻¹ (88% Mg and 11% Se). The polar vibrations' mean frequency, weighted by what each adds and taken over inverse squares, is 217 cm⁻¹. That leaves out those under 173 cm⁻¹, which together add only 0.01.", "The lowest optical vibration's kinetic energy is 64% Se, 22% Zn and 14% Mg, and the highest one's 76% Mg and 24% Se.", "The remaining notes are on the crystal's structure and ground state.", "Another structure of this formula, one from Alexandria in space group Pna2_1, lies 9 meV per atom below the crystal."]}, "run_times": {"this_property": ["r²SCAN+rVV10 finite-difference Γ-point phonons with their ground state (4 atoms, 196 k-points): 18 s on 16 vCPUs (AMD EPYC).", "r²SCAN DFPT permittivity and Born charges with their ground state (4 atoms, 196 k-points, further k-points of its own for the field's response): 31 s on 4 vCPUs (AMD EPYC).", "Together these used 6.9 vCPU-minutes."]}}